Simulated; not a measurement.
{"formula": "Sr(OH)2", "space_group": "Pnma", "property": "Bader charges", "method": {"name": "r²SCAN, with Bader's analysis of the density", "program": "our DFT code", "known_error": "In our tests on over 100 crystals, our DFT code's and VASP's mean charges of an element differed by 0.01 e in the median, and by about 0.3 e at most, in perchlorates, where our DFT code's match a calculation with all the electrons."}, "notes": ["A Bader charge is not an oxidation state: in a salt it's usually smaller, and in an alloy it also counts how the atoms share the space.", "Our own script averages the atoms' charges, and gives any maximum of the density on a bond between two like atoms of a non-metal or metalloid to those atoms.", "The remaining notes are on the crystal's structure and ground state.", "The gap in r²SCAN is typically 20 to 30% too narrow, by our tests."], "values": {"mean_charges_e": {"Sr": 1.65, "O": -1.37, "H": 0.54}, "mean_basin_volumes_Å3": {"Sr": 17.1, "O": 17.9, "H": 2.6}}, "structure": {"cell": {"a": 9.833, "b": 3.915, "c": 6.041}, "sites": [["Sr", "4c", 0.1602, 0.25, 0.102], ["O", "4c", 0.3737, 0.25, 0.8706], ["O", "4c", 0.3939, 0.25, 0.3473], ["H", "4c", 0.4093, 0.25, 0.1885], ["H", "4c", 0.4717, 0.25, 0.8718]], "relaxed_in": "r²SCAN", "starting_structure": "a calculated one from the Materials Project"}, "ground_state": {"method": "r²SCAN", "program": "our DFT code", "energy_above_hull_meV_per_atom": 0, "magnetic_order": "none"}, "notes_on_the_results": {"notes": ["The remaining notes are on the crystal's structure and ground state.", "An estimate puts this formula's other structure higher. It rests on a stored DFT result in ABINIT's r²SCAN, shifted by a fit to the scale of our DFT code's r²SCAN. Only the shift depends on a structure that a learned potential relaxed."]}, "run_times": {"this_property": ["Our DFT code, r²SCAN single point with Bader charges (20 atoms, 168 k-points): 18 s on 4 vCPUs (AMD EPYC)."]}}